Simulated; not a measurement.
{"formula": "BaNi4O8", "space_group": "R-3m", "property": "refractive index and optical absorption", "method": {"name": "r²SCAN+U by independent particles, moved to HSE06's gap, without excitons, local fields, phonons or spin–orbit coupling", "program": "dft", "known_error": "We have no test on magnets, and in our tests on 54 other crystals with direct gaps over 1.2 eV, it missed the refractive index measured below the gap by 3% on average."}, "notes": ["HSE06 can hold up moments and open a false gap in a compound that is really a metal, as many with one d electron or a mixed valence are.", "The onsets share the error of HSE06's gap. In our tests on 44 magnetic insulators of 3d metals, HSE06 missed the measured gap, mostly an edge of absorption, by 0.7 eV on average, and was usually too wide.", "The remaining notes are on the crystal's structure and ground state.", "In our tests on oxides of divalent Mn or Ni, the gap in r²SCAN with a U was mostly too narrow, by up to 1.8 eV.", "r²SCAN+U can choose the wrong magnetic order, or give one to a crystal that really has none."], "caution": "Some of these results are doubtful; see the notes after them.", "values": {"refractive_index_at_long_wavelengths": 2.4, "electronic_permittivity": 5.78, "refractive_index_at_589_nm": 2.73, "refractive_index_at_589_nm_by_polarisation": {"across c": 2.92, "along c": 2.29}, "birefringence_at_long_wavelengths": 0.429, "birefringence_at_589_nm": 0.661, "abbe_number": null, "onset_of_direct_absorption_at_1_per_μm_eV": 1.92, "onset_above_band_gap_eV": 0.32, "onset_of_direct_absorption_at_10_per_μm_eV": 2.65, "direct_absorption_at_589_nm_per_μm": 1.2, "efficiency_of_an_ideal_solar_cell_0.5_μm_thick_by_direct_absorption_percent": 18.3}, "structure": {"cell": {"a": 5.674, "c": 19.098}, "sites": [["Ba", "3a", 0, 0, 0], ["Ni", "3b", 0, 0, 0.5], ["Ni", "9d", 0.5, 0, 0.5], ["O", "6c", 0, 0, 0.2167], ["O", "18h", 0.1565, 0.8435, 0.1151]], "relaxed_in": "r²SCAN+U (U = 2.4 eV on Ni)", "starting_structure": "a calculated one from the Materials Project"}, "ground_state": {"method": "r²SCAN+U", "program": "dft", "energy_above_hull_meV_per_atom": 41, "magnetic_order": "antiferromagnetic"}, "notes_on_the_results": {"notes": ["Every transition is moved up by 1.13 eV, which makes the least direct gap 1.61 eV, as in HSE06. The band gap in HSE06 is 1.59 eV, and without phonons nothing is absorbed between the two.", "The transition across r²SCAN+U's least direct gap is forbidden or nearly so: its Kane energy 2|p|²/m is under 0.01 eV. The first transition at that point whose mean Kane energy is 1 eV or more lies 2.70 eV higher.", "Direct absorption that is under 1 per μm, but can still matter in a thick piece, begins at the least direct gap of 1.61 eV.", "Some polarisation reaches 1 per μm at 1.91 eV, and at 2.27 eV all of them do, a spread of 0.37 eV. By axis, it is first reached at 1.91 eV across c and 2.22 eV along c.", "Up to 9 eV, the mean ε₂, smoothed, has peaks of 2.3 at 2.7 eV, 11 at 4.1 eV and 3.3 at 7.2 eV.", "Light of 589 nm lies above the direct gap, so the index there is the real part of a complex one, which we haven't tested and which can change fast with the wavelength. The mean index rises by 0.2914 from 656 to 486 nm, for an Abbe number of 5.9, which doesn't count, since the crystal absorbs at or near those wavelengths.", "Sunlight (AM1.5G) offers 25.7 mA/cm² above the band gap of 1.59 eV, of which a film 500 nm thick on a mirror, with no reflection at its front, absorbs 15.5. With only the radiative loss of a perfect absorber with that gap, a film's efficiency would be 18.3%. That is as uncertain as the absorption near the edge.", "The shift exceeds the gap that it corrects, so the strength of the absorption near the edge is uncertain. Where that absorption is strong, the index is uncertain too, even at long wavelengths. In a magnet one shift for all transitions is crude, and those within an ion's own shell, which colour many such crystals, are missing.", "The order of its spins splits polarisations that the given structure makes alike, so the spread of the onsets is unsure, and the birefringence may owe something to that order."]}, "run_times": {"this_property": ["HSE06 single point with band energies (26 atoms, 30 k-points, bands at 6 k-points, spin-polarised): 20 min on 16 vCPUs (AMD EPYC).", "r²SCAN+U single point with independent-particle optics, 2 runs (26 atoms, 128 k-points, spin-polarised): 1.9 min (1 k-point for the optics, 80 empty bands) and 43 min (127 empty bands) on 16 vCPUs (AMD EPYC).", "Together these used 17 vCPU-hours."]}}